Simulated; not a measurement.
{"film": "amorphous TiO₂", "guest": "Na", "method": "Plane-wave PAW DFT in our DFT code, at Γ, in fixed periodic cells with one added atom of the guest. Many starts were proposed by a learned potential, and r²SCAN found every structure here, with a cutoff of 330 eV, coarse grids and a held total spin. Energies are single points at those structures, with a free spin and the program's search for lower electronic states, in r²SCAN, r²SCAN+rVV10 and PBEsol at 570 eV, and in HSE06 and DD-PBE0 at 510 eV. (The cutoffs are smooth, and the program's warnings quote their upper ends, 10% higher.) Another method may prefer another site, spin or path than r²SCAN's. DD-PBE0 is PBE0 with 1/ε∞ of exact exchange, here 0.18. A full shell with a wide gap was tested for a magnetic state only in r²SCAN. There is no spin–orbit coupling, and no thermal or zero-point term. A cell's highest filled and lowest empty Kohn–Sham levels are given where they lie at the guest, shifted for its images, which can put them outside the gap.", "cells": "The film is modelled by 6 periodic cells, with no surface, which were chosen from 8 for a low energy and a wide gap. First the learned potential PET-MAD-S 1.6 quenched them from the melt at a median rate of about 50 K/ps, with springs to keep hot anions from pairing. r²SCAN, in an earlier build of our DFT code, then aged each by keeping whichever of over 100 local disturbances lowered it, and r²SCAN+rVV10 relaxed it to zero stress. This record uses 3 of them.", "check_against_measurements": "We found no measured energy of solution or charge level to check these against. Ten ions' bonds in silica, two silicate glasses and As₂Se₃ were a mean of 3.7% from those in X-ray absorption, and mostly too long, which missed our mark of 3%. The measured ions have compensating charges nearby, which these lack, and six are in a glass of another composition.", "known_errors": "Cells scatter by a median 0.14 eV, and in 10 trials another seed's first search moved the stablest energy by a mean of 0.15 eV (each about 6% of a typical one), and at worst by 0.65 eV. In cells four times as large, 9 energies at charge +1 moved by a mean of 0.02 eV (about 1%), 16 at +2 by 0.10 eV (2%), and 10 at higher charges by 0.25 eV (5%), and at worst by 0.53 eV. About a tenth of charged sites have a potential that is centred away from the guest, and can be further off. VASP's r²SCAN, at the same structures, differed from 21 energies of solution by a mean of 0.04 eV (1.5%). A search twice as hard found a site over 0.1 eV lower for 16 of 81 charges, and ended that much higher for 3. Real films have rarer and deeper sites, and other defects, than a few small cells do, and their density may differ.", "film_alone": {"atoms_in_a_cell": {"O": 72, "Ti": 36}, "density_g_per_cm3": 3.83, "r²SCAN_permittivity_at_Γ_as_a_median_of_three_cells": {"static": 33.0, "optical": 5.44}, "gap_at_Γ_eV": {"r²SCAN": 3.01, "r²SCAN+rVV10": 3.01, "PBEsol": 2.63, "HSE06": 4.2, "DD-PBE0": 4.3}}, "definitions": "An energy of solution is that of moving one atom from its own crystal (bcc Na, relaxed in each semilocal method on a dense mesh), or from the vacuum, to the lowest site found in a cell. Any electrons go to or from the middle of that method's gap. A real contact sets another Fermi level, and each eV higher adds the charge × 1 eV, so a negative energy needn't mean that the metal dissolves. A charge is the whole cell's, and needn't be the guest's oxidation state. Its images are corrected by Kumagai and Oba's scheme. Charges from 0 to +1 were tried. A learned potential relaxed over 100 starts in a cell, in its voids and its bonds, and at each charge r²SCAN relaxed the lowest few and some others. The guest replaces no atom, so a slow reaction with the film could end lower. A charge has values only if r²SCAN leaves no loose electron, hole or spin in the film in at least half of the cells, though the film's own bonds may take up or give a pair of electrons. A level under 0 or over the gap lies in a band. Two of the film's atoms count as bonded up to 0.33 Å over their covalent radii's sum, unless both are Si, Ge, B or P and they share two or more N, O or C neighbours. A bond is listed as broken or made only if their distance also changes by over 0.5 Å, and a metal's contacts with metals, Si or Ge aren't listed.", "stablest_charge_at_mid-gap": {"r²SCAN": "+1", "r²SCAN+rVV10": "+1", "PBEsol": "+1", "HSE06": "+1", "DD-PBE0": "+1"}, "its_mean_energy_of_solution_eV": {"from_its_crystal": {"r²SCAN": -3.38, "r²SCAN+rVV10": -3.5, "PBEsol": -3.08}, "from_the_free_atom": {"r²SCAN": -4.46, "r²SCAN+rVV10": -4.64, "PBEsol": -4.23, "HSE06": -4.36, "DD-PBE0": -4.25}}, "references'_moments_μB": {"the_free_atom": 1.0}, "methods_agree_on": {"the_sign_from_its_crystal": true, "the_sign_from_the_free_atom": true}, "by_charge": {"+1": {"mean_from_its_crystal_eV": {"r²SCAN": -3.38, "r²SCAN+rVV10": -3.5, "PBEsol": -3.08}, "mean_from_the_free_atom_eV": {"r²SCAN": -4.46, "r²SCAN+rVV10": -4.64, "PBEsol": -4.23, "HSE06": -4.36, "DD-PBE0": -4.25}, "r²SCAN_lowest_sites": {"cell 1": {"from_its_crystal_eV": -3.57, "charge_correction_in_that_eV": 0.08, "film's_bonds_changed": "none", "neighbours_Å": "O 2.25, O 2.27, O 2.36, O 2.60, O 2.78, O 2.88", "guest's_Bader_charge_e": 0.9, "cell's_moment_μB": 0, "atoms_within_3.6_Å_of_the_guest_xyz": "O -0.57 -0.84 -2.01; O 0.54 -1.41 1.70; O 1.97 1.30 0.00; O -0.33 2.32 1.14; O -2.71 0.50 0.36; O -1.41 2.02 -1.49; O -1.93 -1.21 2.17; O 1.13 0.78 2.85; Ti 1.13 3.05 0.43; Ti -1.44 0.56 -2.90; Ti -2.24 2.46 0.17; O 2.85 -0.63 -1.65; Ti -0.22 -0.82 3.25; Ti 3.09 0.92 1.55"}, "cell 2": {"from_its_crystal_eV": -3.56, "charge_correction_in_that_eV": 0.06, "film's_bonds_changed": "none", "neighbours_Å": "O 2.16, O 2.26, O 2.31, O 2.33, O 2.40, O 2.78", "guest's_Bader_charge_e": 0.88, "cell's_moment_μB": 0, "atoms_within_3.6_Å_of_the_guest_xyz": "O -0.30 -0.58 -2.06; O 0.51 0.93 1.99; O 1.36 -1.86 0.05; O -1.60 -0.79 1.50; O 0.05 2.36 -0.43; O 2.16 0.48 -1.68; O 2.93 0.22 0.65; O -1.17 -2.70 -0.69; Ti 0.02 2.76 1.31; Ti -1.42 0.39 2.83; O -1.76 2.05 1.79; Ti 2.96 -1.14 -0.69; Ti 1.23 -0.47 -3.01; O -1.81 1.45 -2.36; Ti 2.34 0.59 2.42; Ti -0.30 2.55 -2.28; Ti 0.52 -3.42 0.14; Ti -2.25 -2.47 0.95; Ti -1.27 -2.11 -2.45"}, "cell 3": {"from_its_crystal_eV": -3.03, "charge_correction_in_that_eV": 0.05, "film's_bonds_changed": "none", "neighbours_Å": "O 2.32, O 2.36, O 2.47, O 2.55, O 2.65, O 2.66, O 2.75", "guest's_Bader_charge_e": 0.89, "cell's_moment_μB": 0, "atoms_within_3.6_Å_of_the_guest_xyz": "O 0.45 1.85 1.33; O -0.63 -2.17 -0.68; O -0.73 -0.33 -2.34; O 0.45 -1.88 1.66; O -1.76 1.93 -0.48; O 1.95 -0.01 -1.82; O -2.14 -0.87 1.50; Ti -1.18 -2.54 1.09; O 2.77 -0.49 1.25; Ti -1.94 1.15 -2.28; Ti -0.35 3.24 0.21; Ti 0.94 -1.06 -2.96; O -2.98 -0.42 -1.31; Ti 2.47 1.37 1.70; Ti -2.03 -2.01 -1.77; O 1.03 3.08 -0.99; O 3.12 1.45 -0.13; Ti 3.35 -0.47 -0.62; O 2.61 -2.27 -0.51; Ti 2.18 -2.41 1.37; O 1.44 0.69 3.15; O -2.16 1.67 2.25"}}}}, "charges_with_no_value": {"0": "In r²SCAN an electron lies in the film, away from the guest, in most or all of the cells."}, "run_times": ["the guest's starting places, by geometry alone, 3 runs: 9 s each on 4 vCPUs (Intel Xeon).", "relaxations with a learned potential, and not DFT, 12 runs (109 atoms): 4 to 18 s each on one shared H100.", "relaxations at each charge, in r²SCAN at the searches' cutoff, in our DFT code, 3 runs (109 atoms): 546 to 571 s each on 8 vCPUs (AMD EPYC, Intel Xeon).", "single points in r²SCAN, then r²SCAN+rVV10, then PBEsol, with the search for lower states, in our DFT code, 6 runs (108 to 109 atoms): 77 to 248 s each on 8 vCPUs (AMD EPYC, Intel Xeon).", "single points in HSE06, then DD-PBE0, with the search for lower states, in our DFT code, 6 runs (108 to 109 atoms): 14 to 18 s each on one H200.", "relaxations of the film with the guest taken out, in r²SCAN at the searches' cutoff, in our DFT code, 3 runs (108 atoms): 53 to 61 s each on 4 vCPUs (AMD EPYC).", "the free atom in r²SCAN, in our DFT code (1 atoms): 24 s on 8 vCPUs (AMD EPYC).", "the free atom in r²SCAN+rVV10, in our DFT code (1 atoms): 30 s on 8 vCPUs (AMD EPYC).", "the free atom in PBEsol, in our DFT code (1 atoms): 10 s on 8 vCPUs (AMD EPYC).", "the free atom in HSE06, in our DFT code (1 atoms): 23 s on 8 vCPUs (AMD EPYC).", "the free atom in DD-PBE0, in our DFT code (1 atoms): 39 s on 8 vCPUs (AMD EPYC).", "the guest's own crystal, relaxed in r²SCAN, in our DFT code (1 atoms): 10 s on 8 vCPUs (AMD EPYC).", "the guest's own crystal, relaxed in r²SCAN+rVV10, in our DFT code (1 atoms): 10 s on 8 vCPUs (AMD EPYC).", "the guest's own crystal, relaxed in PBEsol, in our DFT code (1 atoms): 8 s on 8 vCPUs (AMD EPYC)."]}